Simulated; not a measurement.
{"formula": "Ni3Zn2Sb", "space_group": "P-3m1", "property": "optical response and colour of a metal", "method": {"name": "r²SCAN", "program": "dft", "known_error": "In our tests on 21 metals, its reflectance near 633 nm missed the measured one by 4 percentage points in the median, but by 19 to 28 in copper, TiN and AuAl₂, and in an earlier test by 38 in VN."}, "notes": ["The spectrum is that of independent particles, without local fields or spin–orbit coupling. The free electrons' damping isn't calculated, but taken as 0.1 eV. The transitions between bands are smeared by 0.1 eV, and their lifetimes, which would smooth peaks and dips, are left out.", "A reflectance is a flat surface's at normal incidence, and the colour is that of its mirror reflection in daylight. They and ε are means over polarisations. The film is free-standing and has that mean ε, and the sunlight is AM1.5G. The sphere is far smaller than the wavelength, and a value for a range is a mean over photon energy. The dip is the lowest clear local minimum from 390 to 750 nm, and its place is only rough.", "The lowest plasmon is taken as the first energy at which ε₁ rises through zero with an ε₂ under 2, or under 5 if that zero is sharp. The strongest peak of energy loss can lie far higher. Over 8 eV ε₁ often grazes zero, so the plasmon can be many eV wide, and another zero could have counted. Its energy hasn't been tested against measurement."], "structure": {"cell": {"a": 4.169, "c": 5.159}, "sites": [["Ni", "1a", 0, 0, 0], ["Ni", "2d", "1/3", "2/3", 0.3376], ["Zn", "2d", "1/3", "2/3", 0.8612], ["Sb", "1b", 0, 0, 0.5]], "relaxed_in": "r²SCAN", "starting_structure": "a calculated one from the Alexandria database"}, "values": {"unscreened_plasma_energy_of_free_electrons_eV": 6.07, "least_unscreened_plasma_energy_over_polarisations_eV": 5.82, "polarisation_of_plasmon_and_onset": "none, as they are those of the mean ε", "lowest_plasmon_eV": 18.21, "interband_onset_eV": null, "reflectance_percent": {"450 nm": 38, "550 nm": 50, "633 nm": 48, "650 nm": 47}, "permittivity_at_633_nm": {"ε1": 1.1, "ε2": 15}, "dip_in_reflectance": {"wavelength_nm": 410, "reflectance_percent": 32}, "interband_ε2": {"0.5 eV": 39, "0.75 eV": 19, "1 eV": 9.0, "1.25 eV": 7.3, "1.5 eV": 8.4, "2 eV": 15, "3 eV": 7.7, "5 eV": 8.8}, "colour_CIELAB": {"L*": 75, "a*": -4, "b*": 12, "C*": 12}, "sunlight_absorbed_by_an_opaque_piece_percent": 42, "daylight_through_a_10_nm_film_percent": 33, "width_of_hyperbolic_range_eV": 0.0, "absorption_of_a_small_sphere_in_water_um2_per_um3": {"400 to 700 nm": 21, "700 to 1350 nm": 9.4}, "mean_interband_ε2_from_800_to_2500_nm": 14}, "ground_state": {"method": "r²SCAN", "program": "dft", "energy_above_hull_meV_per_atom": 99, "magnetic_order": "none"}, "notes_on_the_results": {"notes": ["The free electrons' plasma energy is 6.07 eV (6.2 across c and 5.8 along c). The mean ε₁ first rises through zero at 1.67 eV, but with an ε₂ of 11 that is too damped to count as a plasmon. The lowest zero that is sharp, or has little loss, is the plasmon at 18.21 eV.", "Up to 8 eV, the mean ε₂ of the transitions between bands has local peaks of 15 at 2.0 eV, 12 at 4.1 eV and 13 at 6.0 eV. It is already over 1 at 0.3 eV, the lowest energy that is looked at, so no onset is given. A clear window, in which it stays under 1 just above the plasmon, is looked for only where the plasmon lies under 5 eV.", "Between 0.5 and 5 eV, a small sphere of it in water absorbs with its most prominent peak at 4.73 eV, where its cross-section for each volume is 43 μm² per μm³ and ε is 0.80 + 8.7i for the polarisation that absorbs most. The sphere's plasmon needs ε₁ near −3.5 and a small ε₂.", "From 5.48 eV to 5.98 eV, ε₁ is negative for one polarisation and positive for another, and that is the widest of several such stretches. But to count as hyperbolic it has to be larger in size than ε₂ in both, and no such range is 0.05 eV wide. Within that stretch it comes nearest at 5.80 eV, where ε is 2.3 + 12i across c and −3.3 + 13i along c."]}, "run_times": {"this_property": ["r²SCAN single point with independent-particle optics (6 atoms, 972 k-points, 89 bands, k·p interpolation between the k-points): 1.8 min on 4 vCPUs (Intel Xeon)."]}}